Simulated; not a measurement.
{"formula": "Hf6In2N", "space_group": "P-3m1", "property": "orbital make-up of the electronic states", "method": {"name": "r²SCAN, with Löwdin's projections of the states", "program": "our DFT code", "known_error": "In our tests on 61 crystals, our DFT code and VASP agreed within 0.05 eV on a centre and 1 point on a share nine times in ten, but another choice of orbitals often changes a share by 10 to 60% of itself, and typically moves a centre by 0.1 eV, or by 0.3 for an early metal's d and 0.7 for a metal's p."}, "notes": ["Our DFT code projects the states on free atoms' orbitals, made orthogonal by Löwdin's method, and our own script averages over energy, so counts and shares are approximate.", "A shell's centre is the mean energy of the middle 80% of its filled states, over all its element's atoms, and its marks are the means around their 10% and 90% points. Its count includes its share of the bonds, so a formally empty shell has one too.", "What a shell has below the lowest energy that is counted, as in the 2s bands of N, O and F, is left out, so its count can be short.", "Energies are from the Fermi level, and states are counted down to −12 eV, or −17 for In 5s. A shell may have gaps between its marks, so its centre is a mean and needn't be a level. Weight in a distant band can pull a mark far out, and the centre too.", "Densities of states are of both spins, and are converged to about 5%, except beside narrow peaks and in dips. Those at the Fermi level are averaged over about 0.1 eV, so beside a steep edge they take in its tail.", "The rest of the states lies in shells that aren't named, such as most elements' outer s, or in no orbital, as between the atoms. Most metals' empty p shells aren't projected on, so their neighbours' counts and shares take in part of that weight.", "These states are calculated without spin–orbit coupling, which would split Hf 5d and In 5p."], "caution": "The crystal's structure or ground state is in some doubt; see the notes after the results.", "values": {"filled_shells": {"Hf 5d": {"electrons_per_atom": 2.9, "centre_eV": -1.87, "lower_mark_eV": -5.5, "upper_mark_eV": -0.3}, "In 5s": {"electrons_per_atom": 1.1, "centre_eV": -6.45, "lower_mark_eV": -7.9, "upper_mark_eV": -3.9}, "In 5p": {"electrons_per_atom": 2.5, "centre_eV": -2.58, "lower_mark_eV": -5.1, "upper_mark_eV": -1.1}, "N 2p": {"electrons_per_atom": 4.1, "centre_eV": -5.44, "lower_mark_eV": -6.3, "upper_mark_eV": -2.9}}, "states_at_the_fermi_level_per_eV_per_atom": 0.62, "mean_states_per_eV_per_atom_in_ranges_from_the_fermi_level": {"−1.5 to 0 eV": 0.71, "−0.3 to 0 eV": 0.72, "0 to 0.3 eV": 0.62, "0 to 1.5 eV": 0.65}, "shares_at_the_fermi_level_percent": {"Hf 5d": 85, "In 5p": 7, "N 2p": 1, "In 5s": 1, "the rest": 7}, "states_at_the_fermi_level_per_eV_per_atom_of_its_element": {"Hf 5d": 0.79, "In 5s": 0.019, "In 5p": 0.19, "N 2p": 0.077}}, "structure": {"cell": {"a": 6.286, "c": 5.132}, "sites": [["Hf", "6i", 0.1663, 0.8337, 0.2559], ["In", "2d", "1/3", "2/3", 0.7551], ["N", "1a", 0, 0, 0]], "relaxed_in": "r²SCAN", "starting_structure": "a calculated one from the Alexandria database"}, "ground_state": {"method": "r²SCAN", "program": "our DFT code", "energy_above_hull_meV_per_atom": 37, "magnetic_order": "ferromagnetic", "kind_of_order_is_decided_in_this_method": false}, "notes_on_the_results": {"notes": ["Within 1.5 eV of the Fermi level the density of states, per eV and atom and averaged over about 0.1 eV, is highest (1.09) at −0.75 eV. It stays above half of that from −1.03 to +1.18 eV. Within 1.5 eV of the Fermi level it is lowest (0.34) at −1.35 eV.", "The remaining notes are on the crystal's structure and ground state.", "The magnetic order is undecided, since the lowest states are too close to rank with confidence. DFT often gives a metal weak moments that the real one lacks, so this one's may not be real."]}, "run_times": {"this_property": ["Our DFT code, r²SCAN single point with density of states, 2 runs (9 atoms, 1,872-point k-mesh for the density of states, spin-polarised): 89 s (7×7×7 k-mesh) and 90 s (1,100 k-points) on 16 vCPUs (AMD EPYC)."]}}